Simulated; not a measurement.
{"formula": "Bi8AuAsCl9", "space_group": "P2_1/c", "property": "orbital make-up of the electronic states", "method": {"name": "r²SCAN+rVV10, with Löwdin's projections of the states", "program": "our DFT code", "known_error": "In our tests on 61 crystals, our DFT code and VASP agreed within 0.05 eV on a centre and 1 point on a share nine times in ten, but another choice of orbitals often changes a share by 10 to 60% of itself, and typically moves a centre by 0.1 eV, or by 0.3 for an early metal's d and 0.7 for a metal's p."}, "notes": ["Our DFT code projects the states on free atoms' orbitals, made orthogonal by Löwdin's method, and our own script averages over energy, so counts and shares are approximate.", "A shell's centre is the mean energy of the middle 80% of its filled states, over all its element's atoms, and its marks are the means around their 10% and 90% points. Its count includes its share of the bonds, so a formally empty shell has one too.", "Energies are from the valence-band top, and states are counted down to −12 eV, or −17 for Bi 6s, Bi 6p, As 4s, As 4p and Cl 3p. A shell may have gaps between its marks, so its centre is a mean and needn't be a level. Weight in a distant band can pull a mark far out, and the centre too.", "The shares of the highest filled and the lowest empty state are means over any states that are degenerate with them. Those within 0.3 eV can differ, since a flatter band nearby can outweigh that state.", "The rest of the states lies in shells that aren't named, such as most elements' outer s, or in no orbital, as between the atoms. Most metals' empty p shells aren't projected on, so their neighbours' counts and shares take in part of that weight.", "These states are calculated without spin–orbit coupling, which would split Au 5d and Bi 6p.", "The remaining notes are on the crystal's structure and ground state.", "Without spin–orbit coupling, the gap in r²SCAN+rVV10 of a compound of Pb, Bi or Po can be far wider than the real one, as it is in PbTe and Bi₂Te₃.", "With spin–orbit coupling a gap in r²SCAN+rVV10 is usually too narrow, so it needn't be nearer the real one than the gap without."], "caution": "The crystal's structure or ground state is in some doubt; see the notes after the results.", "structure": {"cell": {"a": 10.275, "b": 14.847, "c": 14.122, "beta": 93.79}, "sites": [["Bi", "4e", 0.0323, 0.1392, 0.1892], ["Bi", "4e", 0.053, 0.6414, 0.6834], ["Bi", "4e", 0.2177, 0.0505, 0.5253], ["Bi", "4e", 0.3027, 0.6512, 0.975], ["Bi", "4e", 0.3245, 0.0141, 0.0443], ["Bi", "4e", 0.3815, 0.5706, 0.1788], ["Bi", "4e", 0.4102, 0.1878, 0.4313], ["Bi", "4e", 0.4507, 0.139, 0.6516], ["Au", "4e", 0.3652, 0.0061, 0.3656], ["As", "4e", 0.2123, 0.0052, 0.2146], ["Cl", "4e", 0.0121, 0.6277, 0.1279], ["Cl", "4e", 0.0222, 0.6366, 0.871], ["Cl", "4e", 0.1475, 0.0078, 0.8243], ["Cl", "4e", 0.1684, 0.1672, 0.0141], ["Cl", "4e", 0.1699, 0.6462, 0.5084], ["Cl", "4e", 0.2207, 0.2491, 0.758], ["Cl", "4e", 0.2585, 0.7406, 0.7486], ["Cl", "4e", 0.4961, 0.1027, 0.8761], ["Cl", "4e", 0.4955, 0.1323, 0.1203]], "relaxed_in": "r²SCAN+rVV10", "starting_structure": "a calculated one from the Materials Project"}, "values": {"filled_shells": {"Bi 6s": {"electrons_per_atom": 1.9, "centre_eV": -10.13, "lower_mark_eV": -12.5, "upper_mark_eV": -4.6}, "Bi 6p": {"electrons_per_atom": 2.5, "centre_eV": null, "lower_mark_eV": null, "upper_mark_eV": -0.5}, "Au 5d": {"electrons_per_atom": 9.6, "centre_eV": -4.17, "lower_mark_eV": -4.8, "upper_mark_eV": -2.5}, "As 4s": {"electrons_per_atom": 1.7, "centre_eV": -10.09, "lower_mark_eV": -11.8, "upper_mark_eV": -5.6}, "As 4p": {"electrons_per_atom": 3.6, "centre_eV": -2.08, "lower_mark_eV": null, "upper_mark_eV": -0.3}, "Cl 3p": {"electrons_per_atom": 5.5, "centre_eV": -2.83, "lower_mark_eV": -4.4, "upper_mark_eV": -1.6}}, "shares_within_0.3_eV_of_the_valence_band_top_percent": {"Bi 6p": 44, "Cl 3p": 20, "As 4p": 17, "Au 5d": 9, "Bi 6s": 5, "As 4s": 2, "the rest": 4}, "shares_within_0.3_eV_of_the_conduction_band_bottom_percent": {"Bi 6p": 85, "Cl 3p": 6, "Au 5d": 2, "the rest": 7}, "shares_of_the_highest_filled_state_percent": {"Bi 6p": 31, "As 4p": 28, "Cl 3p": 17, "Au 5d": 12, "Bi 6s": 5, "As 4s": 2, "the rest": 4}, "shares_of_the_lowest_empty_state_percent": {"Bi 6p": 85, "Cl 3p": 4, "Au 5d": 2, "As 4p": 1, "the rest": 8}}, "ground_state": {"method": "r²SCAN+rVV10", "program": "our DFT code", "energy_above_hull_meV_per_atom": 0, "magnetic_order": "none"}, "notes_on_the_results": {"notes": ["Part of Bi 6p lies far down, among the s bands, which pull its lower mark down to −9.0 eV, and can pull its centre too, which comes out at −2.87 eV, so neither is given as a value.", "Part of As 4p lies far down, among the s bands, which pull its lower mark down to −6.6 eV, so that isn't given as a value.", "The remaining notes are on the crystal's structure and ground state.", "The ground state's band edges weren't searched for again with spin–orbit coupling, so its gap with that may be too wide."]}, "run_times": {"this_property": ["Our DFT code, r²SCAN+rVV10 single point with density of states (76 atoms, 3×3×3 k-mesh, 96-point k-mesh for the density of states): 18 min on 16 vCPUs (Intel Xeon)."]}}